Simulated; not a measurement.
{"material": "amorphous SiO₂/largely crystalline HfO₂ with an oxide layer of 75% Ta and 25% Ga", "family": "dipole layers between amorphous silica and largely crystalline hafnia", "design": {"dopant": "Ga", "codopant": "Ta", "share": 75}, "added_cations_1e14_per_cm2": {"Ga": 1.81, "Ta": 5.44}, "method": "Learned potentials made this structure. NEP89 quenched the two films, and PET-MAD relaxed them, and then, with every mass set to 25 u, melted the middle of the stack at 5000 K, held it at 3200 K for 4.5 ps, cooled it to 1400 K in 9 ps and then to 100 K, and relaxed it. r²SCAN at 500 eV (PAW, Γ point, dipole correction) then relaxed it for up to 12 steps, towards 0.12 eV/Å. Atoms tagged 0 stayed where the potentials put them, and those tagged 2 moved as one body. The undoped stacks' and crystalline oxides' values were calculated beforehand in the DFT code, with the same PAW files. A threshold shift is the vacuum step of a blank, which is the same stack with a layer of HfO₂, less this stack's.", "check_against_measurements": "This method missed its check: for six elements, differences between mean shifts were 0.32 V off, where 0.25 was allowed and predicting no change gives 0.44. That supports a large change's direction, and not its size. The other quantities are unchecked. No measured shift was compared for Ga.", "limits": "There is no silicon channel, gate metal or fixed charge, and the layer was put at the interface by hand. The potentials have no explicit long-range electrostatics. PET-MAD's energies favour large dipoles more than r²SCAN's do, so it probably exaggerates differences between layers. The slab's free faces can set its gap. The melt's height is fixed by an assumed volume for each oxide, which the added thickness mostly repeats.", "note": "This is one small glass. Its step scatters from glass to glass by 0.6 to 1.2 V, depending on the layer, so only the mean of many is a prediction. A state's shares are as the DFT code divides it among the atoms, and another division would give other shares.", "zero_of_the_shifts": "The blank only adds HfO₂ to HfO₂, which should shift nothing, yet its vacuum step lies 0.26 ± 0.05 V from that of the stack with no layer, for an unknown cause. So the zero of these shifts is unsure by about that much, and those from the blank were mostly more negative than the measured ones. This layer's mean shift is negative from the blank and positive from the stack with no layer, so the calculation doesn't show which way it moves a threshold.", "threshold_shift_of_all_cells_V": {"mean": -0.124, "standard_error": 0.075, "cells": 127, "mean_from_the_stack_with_no_layer": 0.145}, "r2SCAN": {"vacuum_step_hafnia_less_silica_eV": -1.128, "slab_gap_eV": 3.512, "highest_filled_state_shares": {"Si": 0.0, "O": 0.95, "Hf": 0.05, "Ta": 0.0, "Ga": 0.0}, "lowest_empty_state_shares": {"Si": 0.0, "O": 0.34, "Hf": 0.03, "Ta": 0.59, "Ga": 0.04}, "threshold_shift_V": 0.276, "largest_force_left_eV_per_angstrom": 0.102, "dopants": {"Ga": {"effective_coordination_number": 3.91, "oxygen_bond_angstrom": 1.861, "share_of_its_oxygens_on_Si": 0.14, "share_of_its_oxygens_on_Hf": 0.43}, "Ta": {"effective_coordination_number": 5.04, "oxygen_bond_angstrom": 1.954, "share_of_its_oxygens_on_Si": 0.04, "share_of_its_oxygens_on_Hf": 0.68}}, "Si_O_Si_bridges": 47, "oxygens_on_one_Si": 2, "O_O_bonds": 0}, "structure_from_the_learned_potentials": {"cell_angstrom": [10.5, 10.5, 30.0], "elements": "Si O Si O O O O O O Si O O O O Si Si O Si O Si O O O O Si O Si Si O O Si O O Si Si Si O O O Si O Si O O O Si Si Si Si O O O O O O O O O O O Si Si O O Si O O Si O O O O O O O Hf Hf O O Hf O O O Hf O O Hf O Hf O O Hf O Hf O O Hf Hf O O Hf O O Hf O O O O Hf Hf Hf O O O O O Hf O Hf O O O O O O O O Hf Hf O O O Hf Hf Hf O O O O O O Hf Hf O O Ta O O O O O O Ta Ta O O Ta O O Ta O O O Ta Ga Ga O O O O", "tags": "00010100001101010001111001111001111101100101001000011001000111011110001111212111112121212121211111221211212122221112212222211211122122121222122211111111111111111111111111", "positions_angstrom": [[9.522, 5.212, 6.661], [1.116, 10.161, 7.871], [8.882, 2.516, 6.654], [1.838, 9.832, 11.822], [2.77, 6.05, 5.828], [8.277, 2.91, 12.691], [8.828, 3.955, 5.877], [6.67, 3.954, 9.227], [2.35, 8.626, 5.946], [1.227, 9.735, 6.282], [0.079, 7.864, 12.536], [9.148, 5.491, 12.702], [7.623, 1.512, 6.387], [4.515, 8.268, 10.352], [9.323, 7.994, 6.6], [3.401, 4.413, 9.4], [2.025, 3.406, 5.566], [4.542, 7.228, 9.111], [2.175, 1.933, 7.617], [2.905, 0.418, 11.251], [8.53, 1.088, 10.816], [0.776, 1.816, 9.808], [2.444, 1.888, 11.779], [5.944, 7.46, 8.293], [6.15, 8.318, 6.913], [4.435, 0.084, 11.6], [9.202, 7.037, 12.174], [10.113, 7.953, 9.678], [2.885, 0.333, 9.635], [8.635, 5.38, 8.028], [1.447, 2.0, 6.159], [6.776, 9.639, 10.496], [6.251, 2.143, 11.204], [7.136, 9.199, 13.396], [9.273, 4.012, 11.999], [1.371, 2.833, 10.971], [1.71, 0.561, 5.438], [4.298, 3.112, 9.74], [5.728, 8.754, 12.729], [3.375, 7.465, 6.397], [9.518, 6.581, 5.818], [7.571, 1.601, 12.018], [7.717, 8.217, 6.493], [4.251, 5.759, 9.746], [3.365, 7.484, 8.022], [2.111, 4.739, 6.542], [1.524, 8.232, 11.738], [8.258, 4.146, 9.004], [6.875, 0.624, 7.553], [3.033, 4.495, 7.838], [9.944, 7.774, 8.107], [7.383, 0.315, 13.033], [0.272, 3.384, 12.02], [5.924, 9.937, 7.005], [8.842, 2.826, 8.252], [9.549, 9.381, 10.179], [4.935, 7.755, 5.941], [0.576, 4.932, 7.04], [10.242, 9.147, 5.912], [1.169, 7.832, 10.194], [8.212, 10.244, 9.987], [5.828, 2.649, 9.708], [5.98, 1.523, 8.545], [9.206, 6.916, 10.55], [5.364, 9.3, 11.258], [8.926, 4.219, 10.446], [8.131, 8.067, 12.768], [1.67, 0.915, 8.769], [10.326, 1.927, 6.282], [8.086, 10.448, 8.398], [2.069, 4.147, 10.301], [2.432, 7.513, 12.835], [3.299, 0.304, 16.581], [8.418, 6.203, 20.867], [1.441, 4.627, 24.557], [1.449, 10.242, 19.264], [8.446, 6.072, 23.027], [1.539, 8.768, 20.653], [10.091, 9.307, 19.226], [10.176, 7.671, 20.452], [3.195, 3.758, 18.551], [1.249, 0.994, 20.879], [6.689, 2.236, 22.551], [10.319, 2.488, 20.493], [1.435, 2.184, 24.494], [6.661, 5.65, 19.019], [3.19, 3.479, 24.133], [7.762, 2.943, 18.646], [6.691, 3.486, 24.137], [1.65, 3.526, 20.546], [4.944, 9.878, 24.554], [3.465, 2.492, 20.309], [10.188, 7.479, 22.536], [3.358, 7.719, 20.388], [8.528, 1.032, 20.766], [1.343, 6.248, 20.692], [8.242, 10.048, 19.323], [3.179, 7.404, 17.001], [6.694, 10.206, 22.74], [8.447, 9.884, 24.551], [6.715, 2.305, 20.451], [3.194, 4.95, 22.742], [7.16, 8.996, 14.984], [6.602, 7.418, 20.367], [10.191, 10.205, 22.73], [3.227, 0.925, 19.073], [3.189, 2.229, 22.546], [8.992, 7.746, 16.554], [4.944, 0.821, 23.031], [10.194, 8.733, 24.12], [1.442, 0.818, 23.019], [10.183, 2.233, 22.54], [3.442, 6.32, 18.917], [0.014, 1.56, 18.597], [8.439, 3.668, 20.818], [8.442, 2.191, 24.503], [4.944, 6.068, 23.03], [2.948, 8.911, 18.546], [3.196, 8.731, 24.124], [6.704, 7.484, 22.545], [3.198, 7.478, 22.541], [3.196, 10.202, 22.733], [4.938, 4.63, 24.562], [5.774, 3.231, 16.953], [5.052, 8.83, 19.979], [1.444, 7.436, 24.489], [4.998, 1.244, 21.009], [4.669, 10.208, 18.161], [1.697, 4.998, 19.017], [8.454, 7.44, 24.502], [6.693, 4.957, 22.748], [2.425, 8.559, 15.469], [8.442, 0.825, 23.025], [1.443, 6.064, 23.023], [4.936, 4.74, 17.964], [4.937, 2.186, 24.507], [5.222, 3.539, 19.907], [4.949, 7.437, 24.5], [8.443, 4.634, 24.558], [10.193, 4.951, 22.737], [4.932, 6.445, 21.003], [6.699, 8.734, 24.13], [10.19, 3.48, 24.129], [1.445, 9.878, 24.544], [6.49, 0.804, 18.931], [7.003, 1.832, 17.126], [0.804, 9.91, 17.239], [7.159, 8.392, 18.527], [0.804, 1.776, 15.991], [5.823, 0.495, 16.619], [1.282, 6.766, 17.614], [3.942, 5.691, 16.525], [10.176, 6.142, 16.763], [10.168, 2.864, 17.165], [9.661, 6.43, 18.831], [8.618, 2.321, 16.164], [6.864, 7.995, 16.636], [8.412, 10.448, 17.272], [4.982, 8.464, 16.997], [8.424, 4.892, 19.297], [8.904, 4.734, 17.129], [0.862, 4.369, 16.945], [0.303, 6.422, 15.031], [1.707, 0.067, 15.783], [9.609, 9.491, 16.306], [1.206, 7.807, 14.266], [8.246, 8.684, 20.784], [6.542, 6.292, 16.45], [10.245, 3.963, 19.061], [0.177, 9.539, 14.771]]}, "structure_after_r2SCAN": {"cell_angstrom": [10.5, 10.5, 30.0], "elements": "Si O Si O O O O O O Si O O O O Si Si O Si O Si O O O O Si O Si Si O O Si O O Si Si Si O O O Si O Si O O O Si Si Si Si O O O O O O O O O O O Si Si O O Si O O Si O O O O O O O Hf Hf O O Hf O O O Hf O O Hf O Hf O O Hf O Hf O O Hf Hf O O Hf O O Hf O O O O Hf Hf Hf O O O O O Hf O Hf O O O O O O O O Hf Hf O O O Hf Hf Hf O O O O O O Hf Hf O O Ta O O O O O O Ta Ta O O Ta O O Ta O O O Ta Ga Ga O O O O", "tags": "00010100001101010001111001111001111101100101001000011001000111011110001111212111112121212121211111221211212122221112212222211211122122121222122211111111111111111111111111", "positions_angstrom": [[9.522, 5.212, 6.661], [1.116, 10.161, 7.871], [8.882, 2.516, 6.654], [1.801, 9.865, 11.818], [2.77, 6.05, 5.828], [8.297, 2.899, 12.686], [8.828, 3.955, 5.877], [6.67, 3.954, 9.227], [2.35, 8.626, 5.946], [1.227, 9.735, 6.282], [0.234, 7.743, 12.581], [9.216, 5.465, 12.72], [7.623, 1.512, 6.387], [4.577, 8.237, 10.382], [9.323, 7.994, 6.6], [3.408, 4.406, 9.399], [2.025, 3.406, 5.566], [4.542, 7.228, 9.111], [2.175, 1.933, 7.617], [2.911, 0.402, 11.247], [8.561, 1.086, 10.783], [0.783, 1.81, 9.811], [2.486, 1.887, 11.762], [5.944, 7.46, 8.293], [6.15, 8.318, 6.913], [4.416, 0.012, 11.663], [9.348, 6.992, 12.154], [10.172, 7.944, 9.671], [2.9, 0.335, 9.628], [8.635, 5.38, 8.028], [1.447, 2.0, 6.159], [6.782, 9.653, 10.516], [6.273, 2.115, 11.197], [7.332, 9.17, 13.357], [9.298, 3.995, 11.998], [1.394, 2.82, 10.972], [1.71, 0.561, 5.438], [4.308, 3.11, 9.738], [5.851, 8.769, 12.802], [3.375, 7.465, 6.397], [9.518, 6.581, 5.818], [7.614, 1.591, 11.997], [7.717, 8.217, 6.493], [4.25, 5.757, 9.739], [3.365, 7.484, 8.022], [2.111, 4.739, 6.542], [1.559, 8.255, 11.734], [8.258, 4.146, 9.004], [6.875, 0.624, 7.553], [3.033, 4.495, 7.838], [9.944, 7.774, 8.107], [7.489, 0.301, 13.015], [0.291, 3.356, 12.018], [5.924, 9.937, 7.005], [8.842, 2.826, 8.252], [9.541, 9.34, 10.182], [4.935, 7.755, 5.941], [0.576, 4.932, 7.04], [10.242, 9.147, 5.912], [1.231, 7.887, 10.173], [8.223, 10.227, 9.986], [5.838, 2.645, 9.711], [5.98, 1.523, 8.545], [9.369, 6.835, 10.534], [5.405, 9.265, 11.32], [8.927, 4.201, 10.45], [8.239, 8.066, 12.578], [1.67, 0.915, 8.769], [10.326, 1.927, 6.282], [8.086, 10.448, 8.398], [2.076, 4.141, 10.298], [2.706, 7.595, 12.643], [4.247, 0.089, 16.64], [9.352, 6.029, 20.889], [2.381, 4.439, 24.588], [2.394, 10.068, 19.314], [9.386, 5.884, 23.058], [2.466, 8.605, 20.71], [11.03, 9.149, 19.244], [11.107, 7.519, 20.486], [4.112, 3.56, 18.583], [2.194, 0.836, 20.906], [7.629, 2.048, 22.582], [11.244, 2.338, 20.532], [2.375, 1.996, 24.525], [7.584, 5.498, 19.008], [4.13, 3.291, 24.164], [8.691, 2.801, 18.689], [7.631, 3.298, 24.168], [2.583, 3.367, 20.584], [5.884, 9.69, 24.584], [4.394, 2.305, 20.357], [11.128, 7.291, 22.567], [4.283, 7.53, 20.429], [9.464, 0.869, 20.804], [2.261, 6.083, 20.709], [9.177, 9.888, 19.352], [4.1, 7.263, 17.022], [7.634, 10.018, 22.771], [9.387, 9.696, 24.582], [7.654, 2.152, 20.496], [4.134, 4.762, 22.772], [7.663, 8.904, 14.906], [7.536, 7.256, 20.378], [11.131, 10.017, 22.761], [4.171, 0.745, 19.114], [4.129, 2.041, 22.576], [9.9, 7.688, 16.545], [5.884, 0.633, 23.062], [11.134, 8.545, 24.15], [2.382, 0.63, 23.05], [11.123, 2.045, 22.57], [4.359, 6.128, 18.96], [0.929, 1.423, 18.628], [9.366, 3.509, 20.853], [9.382, 2.003, 24.534], [5.884, 5.881, 23.061], [3.878, 8.726, 18.609], [4.136, 8.544, 24.154], [7.644, 7.296, 22.576], [4.138, 7.29, 22.572], [4.136, 10.014, 22.764], [5.878, 4.442, 24.592], [6.702, 3.093, 17.002], [5.972, 8.665, 20.045], [2.384, 7.248, 24.52], [5.939, 1.069, 21.036], [5.63, 10.018, 18.258], [2.626, 4.821, 19.055], [9.394, 7.252, 24.533], [7.633, 4.769, 22.779], [3.354, 8.387, 15.443], [9.382, 0.637, 23.056], [2.383, 5.876, 23.054], [5.824, 4.567, 18.037], [5.877, 1.999, 24.538], [6.142, 3.378, 19.967], [5.889, 7.249, 24.531], [9.383, 4.446, 24.589], [11.133, 4.763, 22.768], [5.878, 6.276, 21.026], [7.639, 8.546, 24.16], [11.13, 3.292, 24.16], [2.385, 9.69, 24.575], [7.447, 0.663, 18.981], [7.932, 1.696, 17.175], [1.782, 9.775, 17.273], [8.046, 8.293, 18.548], [1.776, 1.634, 16.043], [6.75, 0.344, 16.703], [2.197, 6.637, 17.641], [4.911, 5.561, 16.579], [11.078, 6.027, 16.811], [11.113, 2.717, 17.196], [10.542, 6.326, 18.839], [9.557, 2.182, 16.212], [7.78, 7.942, 16.591], [9.332, 10.319, 17.294], [5.887, 8.295, 17.078], [9.35, 4.743, 19.31], [9.824, 4.598, 17.176], [1.776, 4.256, 16.992], [1.171, 6.303, 15.066], [2.686, -0.071, 15.797], [10.596, 9.398, 16.397], [1.992, 7.742, 14.32], [9.183, 8.518, 20.805], [7.55, 6.253, 16.327], [11.174, 3.828, 19.111], [1.106, 9.428, 14.82]]}, "run_times": ["melt and quench of 2 cells with the learned potential PET-MAD, 64 runs (170 atoms): 2,412 to 5,219 s each on 4 vCPUs (AMD EPYC, Intel Xeon).", "r²SCAN relaxation, 128 runs (170 atoms): 120 to 754 s each on 16 vCPUs (AMD EPYC, Intel Xeon).", "HSE06 single point, 4 runs (170 atoms): 473 to 785 s each on 16 vCPUs (AMD EPYC, Intel Xeon)."]}